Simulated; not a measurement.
{"formula": "Rb3Li2HgF9", "space_group": "P-3m1", "property": "relaxed structure and formation energy", "method": {"name": "r²SCAN", "program": "dft", "known_error": "On oxides and halides in our tests, it missed measured formation enthalpies by 0.07 eV per atom and volumes by 1% on average. Its competing phases and elements may have used any of our builds. Put on one zero, their energies agreed within 0.13 meV per atom in nine of ten, but about one magnetic run in fifty ended in another state."}, "notes": ["A learned potential took the relaxation's first steps, and DFT finished it. No distortion of lower symmetry was looked for, except any that an order of spins or orbitals brings, so the crystal may be unstable against one.", "The values with spin–orbit coupling rest on a further run, with no atom moved and the spins started along c. All the others leave it out.", "The hull is built from a list of measured and predicted phases of these elements, in the same method. Most of those were relaxed by a learned potential and then loosely by DFT, which in a few left the potential's cell as it was.", "A label such as Rb1 counts that element's sites, in the structure's order.", "The formation energy is relative to bcc Rb, bcc Li, solid Hg and F₂ molecules.", "Our list of phases has no other structure of this formula, so none was compared.", "Its gap is called direct or indirect in the zone of the magnetic cell, which is twice as large as the crystal's primitive cell and folds its bands.", "r²SCAN can choose the wrong magnetic order, or give one to a crystal that really has none."], "caution": "Some of these results are doubtful; see the notes after them.", "structure": {"cell": {"a": 5.929, "c": 7.496}, "sites": [["Rb", "1a", 0, 0, 0], ["Rb", "2d", "1/3", "2/3", 0.3086], ["Li", "2d", "1/3", "2/3", 0.9024], ["Hg", "1b", 0, 0, 0.5], ["F", "3e", 0.5, 0, 0], ["F", "6i", 0.1653, 0.8347, 0.661]], "relaxed_in": "r²SCAN", "before_relaxation": {"source": "a calculated one from the Alexandria database", "space_group": "P-3m1", "cell": {"a": 6.05, "c": 7.58}, "sites": [["Rb", "1a", 0, 0, 0], ["Rb", "2d", "1/3", "2/3", 0.313], ["Li", "2d", "1/3", "2/3", 0.8883], ["Hg", "1b", 0, 0, 0.5], ["F", "3e", 0.5, 0, 0], ["F", "6i", 0.1668, 0.8332, 0.6657]]}}, "values": {"formation_energy_eV_per_atom": -2.412, "energy_above_hull_meV_per_atom": 23, "cohesive_energy_eV_per_atom": 3.33, "band_gap_eV": 0.36, "gap_is_direct": false, "least_direct_gap_eV": 0.47, "density_g_per_cm3": 4.67, "volume_Å3_per_atom": 15.21, "magnetic_order": "antiferromagnetic", "kind_of_order_is_decided_in_this_method": true, "net_moment_μB_per_formula_unit": 0.0, "formation_energy_with_spin_orbit_eV_per_atom": -2.42, "band_gap_with_spin_orbit_eV": 0.38, "dimensions_of_bonding": 3, "is_polar": false, "nearest_neighbours_Å": {"Li–F": 1.86, "Hg–F": 2.08, "Rb–F": 2.88}, "neighbours": {"Rb1": "12 F (6 at 2.96 and 6 at 3.06 Å) [RbF₁₂ cuboctahedron]", "Rb2": "12 F (3 at 2.88, 6 at 2.97 and 3 at 3.16 Å) and 1 Li at 3.04 Å [RbF₁₂ cuboctahedron]", "Li": "6 F (3 at 1.86 and 3 at 2.50 Å) [LiF₆ octahedron, uneven bonds, angles 73 to 106°]", "Hg": "6 F at 2.08 Å [HgF₆ octahedron]", "F1": "2 Li at 1.86 Å (180° apart) and 4 Rb (2 at 2.88 and 2 at 2.96 Å)", "F2": "1 Hg at 2.08 Å, 1 Li at 2.50 Å and 4 Rb (2 at 2.97, 1 at 3.06 and 1 at 3.16 Å)"}, "shortest_distances_of_other_pairs_Å": {"Rb–Hg": 3.71, "Li–Li": 3.72}, "lowest_mixture_of_other_formulas": [{"formula": "Rb2HgF6", "space_group": "P-3m1", "share_of_atoms": 0.6, "formation_energy_eV_per_atom": -2.011, "structure_is_from": "OQMD"}, {"formula": "LiF", "space_group": "Fm-3m", "share_of_atoms": 0.267, "formation_energy_eV_per_atom": -3.171, "structure_is_from": "the Materials Project"}, {"formula": "RbF", "space_group": "Fm-3m", "share_of_atoms": 0.133, "formation_energy_eV_per_atom": -2.87, "structure_is_from": "the Materials Project"}], "energy_above_that_mixture_meV_per_atom": 23}, "notes_on_the_results": {"notes": ["Through its 6 F, Li shares corners with 3 Li (Li–F–Li 180°) and 3 Hg. Through its 6 F, Hg shares corners with 6 Li. That count leaves out Rb.", "In r²SCAN, a gap as narrow as this crystal's is often half the real one, or less."]}, "run_times": {"relaxation_and_ground_state": ["The learned potential PET-MAD, first guess at the structure, which DFT may not use (15 atoms): 15 s on 4 vCPUs (AMD EPYC).", "r²SCAN single point, 4 runs: from 7 s (15 atoms, 72 k-points, light settings) to 19 s (30 atoms, 36 k-points, spin-polarised, light settings) on 4 vCPUs (Intel Xeon), summing to 50 s.", "r²SCAN single point, 5 runs (spin-polarised): from 4 s (15 atoms, 288 k-points) to 37 s (30 atoms, 120 k-points) on 16 vCPUs, summing to 83 s.", "r²SCAN relaxation (15 atoms, 100 k-points, spin-polarised, 7 steps): 15 s on 16 vCPUs (Intel Xeon).", "r²SCAN single point with band energies, 4 runs (30 atoms, spin-polarised): from 18 s (32 k-points, bands at 14 k-points) to 70 s (120 k-points, bands at 115 k-points) on 16 vCPUs (Intel Xeon), summing to 2.6 min.", "r²SCAN+SOC single point with band energies (30 atoms, 32 k-points, bands at 14 k-points): 57 s on 16 vCPUs (Intel Xeon).", "Together these used 88 vCPU-minutes."]}}